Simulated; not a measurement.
{"case": "B in place of Si at the interface of Mo(110) on 4H-SiC(0001)", "method": "The results below are calculated by density functional theory, and not measured. Each follows the name of its functional. The learned potential PET-MAD relaxed 100 starting structures. From its lowest, undistorted sites and displacements of the best, r²SCAN in our DFT code (PAW, 500 eV, Gaussian smearing of 0.1 eV) relaxed 21 to 0.02 eV/Å on a shifted 3×2 k-mesh, and gave the listed sites' values on 6×4. The slab has a dipole correction. Its two ends are held, at the distance that PET-MAD's relaxation or else the clean cell gave, unless r²SCAN's stress across it was over 0.3 GPa and so reset that. HSE06, also in our DFT code, ran on the whole cell at r²SCAN's structures. Its value is its difference from r²SCAN on 3×2, added to r²SCAN's. Taking that on 2×2 instead moves the energies and shifts that are given by up to 0.06 eV. For 4 of HSE06's sites our DFT code warned that a state with a gap or unpaired electrons might lie lower, which wasn't pursued. Band edges are the bulk crystal's in the same functional, placed in the cell by the potential at its atoms. For the lower density, only each region's lowest site, and any undistorted rival of a distorted one, were relaxed again by r²SCAN in a wider cell, with spin where they had it and values on 2×3. The meshes leave a change of under about 0.03 eV between the densities unresolved. A site has spin only where a moment is given. Nothing has spin–orbit coupling.", "check_against_measurements": "Too few measurements were found to check this method on compounds: r²SCAN missed 5 measured shifts of the barrier, all but one by hydrogen at an unknown density, by 0.06 eV (root mean square), against 0.14 eV for guessing no change. At contacts on Si and Ge the same method failed its checks of both segregation energies and shifts. No measurement tested a segregation or partition energy at a contact on a compound, which site is lowest, the barriers themselves, or any value in HSE06 or at the lower density.", "numerical_checks": "In 24 cases at contacts, r²SCAN single points in VASP came within 0.08 eV of our DFT code's for one segregation energy each and any shift, and a finer k-mesh moved those by up to 0.04 eV. A longer search found no lower site for that energy but for a form of Se in Si that only a dense sheet can take. A slab thinner by a fifth moved four dopants' energies at one contact by up to 0.07 eV from the semiconductor's interior and 0.13 eV from the metal's.", "limits": "This is one ordered interface at 0 K, with one dopant atom in each cell. It has no steps, dislocations, vacancies, clusters or second phases, which can dominate a real sample, and nothing tests whether so much of the dopant would dissolve.", "interface": "Calculated figures here are r²SCAN's, unless another method is named. Mo (bcc, space group Im-3m, with a = 3.15 Å before straining) is laid with its (110) face on 4H-SiC(0001), and its [−1 1 1] direction along the semiconductor's [0 1 −1 0]. The semiconductor has r²SCAN's own lattice, and the contact is strained to fit it, by −2.3% along that direction and −0.3% across it. That leaves it under a mean compression of 4.3 GPa, which a relaxed film lacks. That stress raises a dopant's energy inside the contact by about 0.13 eV for each 5 Å³ that it adds, and does the opposite for one that shrinks the crystal. This orientation was picked because it fits a small cell, and needn't be the one in which a real film grows. The 4H-SiC ends in a plane of 10 Si. The next plane has 12 Mo, and the one over it 12 Mo. The bonds from the semiconductor to the contact, up to 1.2 times the sum of the covalent radii, are 22 Si–Mo of 2.55 to 3.16 Å and 2 C–Mo of 2.66 Å. The slab has 23 Å of the semiconductor under 14 Å of the contact. The contact's far face is held on the strained crystal's sites, and is bare. Hydrogen closes every bond of the semiconductor's far face. A thick or doped crystal would screen the semiconductor's polarisation, but this slab doesn't, so an electron's energy falls by 0.025 eV for each Å of depth. The learned potential PET-MAD searched over where the contact begins and how the two lie, with single atoms of Mo added or removed, and r²SCAN relaxed 4 of its lowest structures. The lowest of those was taken. Short anneals with that potential then found no lower arrangement of the same atoms. The search may have missed a lower structure, and kept only abrupt ones, so any mixing or further reaction of the two crystals is left out. The structure wasn't compared with a measured one.", "definitions": "The segregation energy is that of the cell with B on the lowest site found at the interface, less that with it on the lowest found in one side's interior, both in place of Si. It is negative where the dopant prefers the interface, which reaches from about 4.0 Å under the boundary to 4.6 Å over it. The boundary is the height at which 4H-SiC, below, meets Mo. The energies in sites count from that lowest site at the interface. Every cell is neutral and has one dopant, so in an interior too the dopants form a sheet. Its carriers can pass to the other side, 1 to 2 nm away, so that reference isn't a bulk crystal's at a set Fermi level. The shift is the doped cell's barrier for electrons less the clean cell's, from the electrostatic potential at the deep atoms of each side, so that it includes any band bending in the first 1 to 2 nm. The barrier for holes changes by as much the other way. A barrier lies between the Fermi level and a band edge of bulk 4H-SiC, and is negative where the Fermi level is in that band. It wasn't tried in place of C or Mo or as an interstitial, where it may lie lower.", "warnings": ["Inside 4H-SiC the dopant trades some charge with Mo, which lowers that reference by an amount that depends on its depth and density.", "Some of these results are doubtful; see the notes after them."], "dopant_density_in_1e14_per_cm2": 1.22, "segregation_energy_eV": {"from the interior of 4H-SiC": {"r2SCAN": -1.28, "HSE06": -1.42}}, "electron_barrier_shift_eV": {"r2SCAN": -0.12, "HSE06": -0.15}, "lowest_site_at_the_interface": {"relaxed_in": "r2SCAN", "place": "the first atomic layer of 4H-SiC", "sort": "in place of Si", "height_over_the_boundary_A": -1.7, "neighbours": "3 C at 1.62 to 1.63 Å", "replaces_atom": 138, "moved_off_that_site_A": 0.5}, "barriers_eV": {"r2SCAN": {"clean": {"for electrons": 1.65, "for holes": 0.95}, "doped": {"for electrons": 1.53, "for holes": 1.07}}, "HSE06": {"clean": {"for electrons": 1.95, "for holes": 1.19}, "doped": {"for electrons": 1.8, "for holes": 1.34}}}, "at_a_lower_density_in_r2SCAN": {"dopant_density_in_1e14_per_cm2": 0.61, "segregation_energy_eV": {"from the interior of 4H-SiC": -0.97}, "electron_barrier_shift_eV": -0.06, "neighbours_at_the_interface": "3 C at 1.62 to 1.63 Å"}, "sites": [{"relaxed_in": "r2SCAN", "place": "the interior of 4H-SiC", "sort": "in place of Si", "height_over_the_boundary_A": -13.8, "neighbours": "4 C at 1.76 to 1.77 Å", "replaces_atom": 92, "counts_as_the_interface": false, "energy_eV": {"r2SCAN": 1.39}, "raises_the_upper_ends_levels_against_the_lowers_by_eV": {"r2SCAN": -1.36}}, {"relaxed_in": "r2SCAN", "place": "the interior of 4H-SiC", "sort": "in place of Si", "height_over_the_boundary_A": -11.3, "neighbours": "4 C at 1.76 to 1.79 Å", "replaces_atom": 98, "counts_as_the_interface": false, "energy_eV": {"r2SCAN": 1.28, "HSE06": 1.42}, "raises_the_upper_ends_levels_against_the_lowers_by_eV": {"r2SCAN": -1.31}}, {"relaxed_in": "r2SCAN", "place": "the fifth atomic layer of 4H-SiC", "sort": "in place of Si", "height_over_the_boundary_A": -6.3, "neighbours": "4 C at 1.76 to 1.78 Å", "replaces_atom": 134, "counts_as_the_interface": false, "energy_eV": {"r2SCAN": 0.94}, "raises_the_upper_ends_levels_against_the_lowers_by_eV": {"r2SCAN": -0.84}}, {"relaxed_in": "r2SCAN", "place": "the third atomic layer of 4H-SiC", "sort": "in place of Si", "height_over_the_boundary_A": -4.2, "neighbours": "3 C at 1.64 Å", "replaces_atom": 144, "moved_off_that_site_A": 0.5, "counts_as_the_interface": true, "energy_eV": {"r2SCAN": 0.31, "HSE06": 0.3}, "electron_barrier_shift_eV": {"r2SCAN": 0.09, "HSE06": 0.09}}, {"relaxed_in": "r2SCAN", "place": "the first atomic layer of 4H-SiC", "sort": "in place of Si", "height_over_the_boundary_A": -1.7, "neighbours": "3 C at 1.62 to 1.63 Å", "replaces_atom": 138, "moved_off_that_site_A": 0.5, "counts_as_the_interface": true, "energy_eV": {"r2SCAN": 0.0, "HSE06": 0.0}, "electron_barrier_shift_eV": {"r2SCAN": -0.12, "HSE06": -0.15}}, {"relaxed_in": "r2SCAN", "place": "the first atomic layer of 4H-SiC", "sort": "in place of Si", "height_over_the_boundary_A": -1.6, "neighbours": "3 C at 1.64 to 1.65 Å and 1 Mo at 2.83 Å", "replaces_atom": 146, "counts_as_the_interface": true, "energy_eV": {"r2SCAN": 0.08}, "electron_barrier_shift_eV": {"r2SCAN": -0.08}}, {"relaxed_in": "r2SCAN", "place": "the first atomic layer of 4H-SiC", "sort": "in place of Si", "height_over_the_boundary_A": -1.6, "neighbours": "3 C at 1.64 to 1.65 Å and 1 Mo at 2.86 Å", "replaces_atom": 162, "counts_as_the_interface": true, "energy_eV": {"r2SCAN": 0.06}, "electron_barrier_shift_eV": {"r2SCAN": -0.08}}, {"relaxed_in": "r2SCAN", "place": "the first atomic layer of 4H-SiC", "sort": "in place of Si", "height_over_the_boundary_A": -1.6, "neighbours": "3 C at 1.64 to 1.65 Å", "replaces_atom": 170, "moved_off_that_site_A": 0.4, "counts_as_the_interface": true, "energy_eV": {"r2SCAN": 0.03, "HSE06": 0.01}, "electron_barrier_shift_eV": {"r2SCAN": -0.08, "HSE06": -0.1}}], "change_in_an_electrons_potential_energy": {"about": "In r²SCAN, with the dopant on that lowest site: the median over the other atoms in slices of 4 Å, against the deep atoms of 4H-SiC.", "height_over_the_boundary_A": [-25, -22, -18, -14, -10, -6, -2, 2, 7, 10, 14], "eV": [0.0, 0.0, 0.0, 0.0, -0.01, -0.01, 0.01, 0.11, 0.11, 0.12, 0.12]}, "structures": {"about": "Cartesian positions in Å, both relaxed in r²SCAN. The doped one has the lowest site at the interface, and began from PET-MAD's relaxed structure. Atoms count from 1.", "cell": [[-1.5388, 7.9959, 0.0], [-9.2329, -5.3306, 0.0], [0.0, 0.0, 53.2807]], "boundary_z": 32.09, "held_atoms": [1, 2, 9, 10, 17, 18, 25, 26, 33, 34, 41, 42, 49, 50, 57, 58, 65, 66, 73, 74, 81, 82, 83, 84, 85, 86, 87, 88, 89, 90, 249, 250, 253, 254, 257, 258, 261, 262, 265, 266, 269, 270, 273, 274, 277, 278, 281, 282, 285, 286, 289, 290, 293, 294], "clean": ["C -7.697 -2.661 7.580", "Si -9.236 -3.549 8.171", "C -9.239 -3.551 10.056", "Si -1.546 0.891 10.691", "C -1.549 0.890 12.583", "Si -9.243 -3.553 13.210", "C -9.246 -3.554 15.096", "Si -7.708 -2.666 15.730", "C -9.236 0.004 7.580", "Si -1.542 4.447 8.171", "C -1.545 4.445 10.056", "Si -3.084 3.556 10.691", "C -3.088 3.555 12.583", "Si -1.549 4.443 13.210", "C -1.552 4.442 15.096", "Si -9.247 0.000 15.730", "C -4.619 -2.661 7.580", "Si -6.158 -3.549 8.171", "C -6.161 -3.551 10.056", "Si -7.701 -4.439 10.691", "C -7.704 -4.441 12.583", "Si -6.166 -3.553 13.210", "C -6.169 -3.554 15.096", "Si -4.630 -2.666 15.730", "C -6.158 0.004 7.580", "Si -7.697 -0.884 8.171", "C -7.700 -0.885 10.056", "Si -9.240 -1.774 10.691", "C -9.243 -1.775 12.583", "Si -7.704 -0.887 13.210", "C -7.707 -0.889 15.096", "Si -6.169 0.000 15.730", "C -7.697 2.670 7.580", "Si -9.236 1.781 8.171", "C -9.239 1.780 10.056", "Si -1.546 6.222 10.691", "C -1.549 6.220 12.583", "Si -9.243 1.778 13.210", "C -9.246 1.777 15.096", "Si -7.708 2.665 15.730", "C -3.081 0.004 7.580", "Si -4.619 -0.884 8.171", "C -4.623 -0.885 10.056", "Si -6.162 -1.774 10.691", "C -6.165 -1.775 12.583", "Si -4.627 -0.887 13.210", "C -4.630 -0.889 15.096", "Si -3.092 0.000 15.730", "C -4.619 2.670 7.580", "Si -6.158 1.781 8.171", "C -6.161 1.780 10.056", "Si -7.701 0.891 10.691", "C -7.704 0.890 12.583", "Si -6.166 1.778 13.210", "C -6.169 1.777 15.096", "Si -4.630 2.665 15.730", "C -0.003 0.004 7.580", "Si -1.542 -0.884 8.171", "C -1.545 -0.885 10.056", "Si -3.084 -1.774 10.691", "C -3.087 -1.775 12.583", "Si -1.549 -0.887 13.210", "C -1.552 -0.889 15.096", "Si -0.014 0.000 15.730", "C -1.542 2.670 7.580", "Si -3.081 1.781 8.171", "C -3.084 1.780 10.056", "Si -4.623 0.891 10.691", "C -4.626 0.890 12.583", "Si -3.088 1.778 13.210", "C -3.091 1.777 15.096", "Si -1.553 2.665 15.730", "C -3.081 5.335 7.580", "Si -4.619 4.447 8.171", "C -4.623 4.445 10.056", "Si -6.162 3.556 10.691", "C -6.165 3.555 12.583", "Si -4.627 4.443 13.210", "C -4.630 4.442 15.096", "Si -3.092 5.330 15.730", "H -7.697 -2.661 6.480", "H -9.236 0.004 6.480", "H -4.619 -2.661 6.481", "H -6.158 0.004 6.480", "H -7.697 2.670 6.480", "H -3.080 0.004 6.480", "H -4.619 2.670 6.480", "H -0.003 0.004 6.480", "H -1.542 2.670 6.480", "H -3.080 5.335 6.480", "C -7.711 -2.667 17.622", "Si -9.251 -3.556 18.250", "C -9.254 -3.557 20.135", "Si -1.561 0.885 20.770", "C -9.250 -0.002 17.622", "Si -1.556 4.440 18.249", "C -1.559 4.439 20.135", "Si -3.099 3.550 20.769", "C -4.634 -2.667 17.622", "Si -6.173 -3.556 18.250", "C -6.176 -3.557 20.135", "Si -7.716 -4.446 20.770", "C -6.172 -0.002 17.622", "Si -7.712 -0.890 18.249", "C -7.715 -0.892 20.135", "Si -9.254 -1.780 20.770", "C -7.711 2.664 17.622", "Si -9.250 1.775 18.249", "C -9.253 1.774 20.134", "Si -1.559 6.216 20.769", "C -3.095 -0.002 17.622", "Si -4.634 -0.890 18.250", "C -4.637 -0.892 20.135", "Si -6.177 -1.781 20.770", "C -4.633 2.664 17.622", "Si -6.173 1.775 18.249", "C -6.176 1.774 20.135", "Si -7.715 0.885 20.769", "C -0.017 -0.002 17.622", "Si -1.556 -0.890 18.250", "C -1.560 -0.892 20.135", "Si -3.099 -1.781 20.770", "C -1.556 2.664 17.622", "Si -3.095 1.775 18.249", "C -3.098 1.774 20.135", "Si -4.638 0.885 20.770", "C -3.095 5.329 17.622", "Si -4.634 4.440 18.249", "C -4.637 4.439 20.134", "Si -6.176 3.550 20.769", "C -1.564 0.883 22.662", "Si -9.259 -3.559 23.288", "C -9.263 -3.559 25.172", "Si -7.720 -2.673 25.801", "C -7.721 -2.675 27.681", "Si -9.258 -3.560 28.313", "C -9.263 -3.564 30.181", "Si -1.560 0.883 30.873", "C -3.102 3.549 22.661", "Si -1.564 4.438 23.287", "C -1.567 4.437 25.172", "Si -9.267 -0.008 25.813", "C -9.273 -0.010 27.709", "Si -1.568 4.435 28.364", "C -1.568 4.438 30.320", "Si -3.141 3.512 30.870", "C -7.719 -4.448 22.661", "Si -7.719 4.435 23.288", "C -7.721 4.431 25.172", "Si -4.647 -2.672 25.806", "C -4.652 -2.674 27.693", "Si -6.192 -3.564 28.325", "C -6.198 -3.562 30.205", "Si -7.749 -4.442 30.877", "C -9.257 -1.781 22.662", "Si -7.719 -0.892 23.290", "C -7.722 -0.892 25.177", "Si -6.182 0.001 25.811", "C -6.183 0.004 27.707", "Si -7.721 -0.900 28.309", "C -7.716 -0.901 30.167", "Si -9.213 -1.796 30.863", "C -1.562 6.214 22.660", "Si -9.257 1.772 23.290", "C -9.260 1.770 25.178", "Si -7.719 2.654 25.816", "C -7.722 2.649 27.718", "Si -9.276 1.768 28.329", "C -9.276 1.772 30.210", "Si -1.589 6.253 30.908", "C -6.181 -1.783 22.662", "Si -4.643 -0.894 23.288", "C -4.647 -0.894 25.172", "Si -3.104 -0.008 25.801", "C -3.105 -0.010 27.681", "Si -4.642 -0.894 28.313", "C -4.647 -0.899 30.181", "Si -6.177 -1.783 30.873", "C -7.718 0.884 22.661", "Si -6.180 1.773 23.287", "C -6.184 1.772 25.172", "Si -4.651 2.657 25.813", "C -4.656 2.655 27.709", "Si -6.185 1.770 28.364", "C -6.185 1.772 30.320", "Si -7.757 0.847 30.870", "C -3.103 -1.782 22.661", "Si -3.102 7.100 23.288", "C -3.105 7.096 25.172", "Si -0.030 -0.007 25.806", "C -0.036 -0.009 27.693", "Si -1.575 -0.899 28.325", "C -1.582 -0.897 30.205", "Si -3.133 -1.777 30.877", "C -4.641 0.884 22.662", "Si -3.103 1.773 23.290", "C -3.106 1.774 25.177", "Si -1.566 2.666 25.811", "C -1.567 2.669 27.707", "Si -3.105 1.765 28.309", "C -3.099 1.764 30.167", "Si -4.596 0.870 30.863", "C -6.178 3.549 22.660", "Si -4.640 4.437 23.290", "C -4.643 4.435 25.178", "Si -3.103 5.319 25.816", "C -3.106 5.314 27.718", "Si -4.659 4.434 28.329", "C -4.659 4.437 30.210", "Si -6.206 3.588 30.908", "Mo -1.473 4.428 33.018", "Mo -1.602 2.906 35.530", "Mo -1.743 1.329 37.760", "Mo -3.778 3.109 33.326", "Mo -3.942 1.534 35.500", "Mo -4.042 -0.011 37.757", "Mo -1.742 1.329 33.383", "Mo -1.859 -0.240 35.517", "Mo -3.527 6.211 37.760", "Mo -10.429 2.262 33.282", "Mo -1.353 5.985 35.481", "Mo -1.485 4.436 37.748", "Mo -6.089 1.762 33.018", "Mo -6.219 0.240 35.530", "Mo -6.360 -1.336 37.760", "Mo -4.055 0.002 33.299", "Mo -4.163 -1.574 35.537", "Mo -5.831 4.874 37.748", "Mo -3.521 6.271 33.286", "Mo -3.633 4.669 35.456", "Mo -3.793 3.099 37.756", "Mo -8.395 0.443 33.326", "Mo -8.558 -1.131 35.500", "Mo -8.658 -2.676 37.757", "Mo -6.358 -1.336 33.383", "Mo -6.475 -2.906 35.517", "Mo -8.143 3.546 37.760", "Mo -5.970 3.320 35.481", "Mo -6.101 1.771 37.748", "Mo -8.672 -2.663 33.299", "Mo -8.780 -4.239 35.537", "Mo -10.447 2.209 37.748", "Mo -8.138 3.605 33.286", "Mo -8.249 2.004 35.456", "Mo -8.410 0.434 37.756", "Mo -5.813 4.927 33.282", "Mo -1.866 -0.235 40.011", "Mo -3.538 6.211 42.269", "Mo -3.669 4.653 44.526", "Mo -3.797 3.098 46.781", "Mo -4.178 -1.560 40.018", "Mo -5.845 4.876 42.271", "Mo -5.977 3.320 44.526", "Mo -6.105 1.765 46.781", "Mo -3.663 4.655 40.007", "Mo -3.794 3.100 42.270", "Mo -3.925 1.543 44.526", "Mo -4.054 -0.012 46.781", "Mo -1.611 2.878 40.013", "Mo -1.744 1.324 42.272", "Mo -1.874 -0.234 44.526", "Mo -3.541 6.207 46.781", "Mo -6.482 -2.900 40.011", "Mo -8.154 3.546 42.269", "Mo -8.285 1.987 44.526", "Mo -8.414 0.432 46.781", "Mo -5.971 3.323 40.016", "Mo -6.103 1.769 42.268", "Mo -6.234 0.210 44.526", "Mo -6.362 -1.344 46.781", "Mo -3.922 1.549 40.010", "Mo -4.051 -0.012 42.269", "Mo -4.182 -1.566 44.526", "Mo -5.849 4.875 46.781", "Mo -8.795 -4.226 40.018", "Mo -10.461 2.210 42.271", "Mo -1.361 5.985 44.526", "Mo -1.489 4.431 46.781", "Mo -8.280 1.990 40.007", "Mo -8.410 0.434 42.270", "Mo -8.542 -1.122 44.526", "Mo -8.670 -2.677 46.781", "Mo -6.227 0.213 40.013", "Mo -6.360 -1.341 42.272", "Mo -6.490 -2.899 44.526", "Mo -8.157 3.542 46.781", "Mo -1.354 5.988 40.016", "Mo -1.487 4.435 42.268", "Mo -1.617 2.876 44.526", "Mo -1.745 1.321 46.781", "Mo -8.539 -1.116 40.010", "Mo -8.667 -2.677 42.269", "Mo -8.798 -4.232 44.526", "Mo -10.465 2.209 46.781"], "doped": ["C -7.697 -2.661 7.615", "Si -9.236 -3.549 8.205", "C -9.240 -3.551 10.090", "Si -1.547 0.891 10.725", "C -1.551 0.889 12.617", "Si -9.246 -3.554 13.245", "C -9.250 -3.555 15.130", "Si -7.712 -2.667 15.765", "C -9.236 0.004 7.615", "Si -1.542 4.447 8.205", "C -1.546 4.445 10.090", "Si -3.086 3.556 10.725", "C -3.090 3.554 12.617", "Si -1.552 4.442 13.245", "C -1.556 4.441 15.130", "Si -9.251 -0.002 15.764", "C -4.619 -2.661 7.615", "Si -6.158 -3.549 8.205", "C -6.163 -3.551 10.090", "Si -7.702 -4.440 10.725", "C -7.706 -4.442 12.617", "Si -6.168 -3.554 13.245", "C -6.172 -3.555 15.130", "Si -4.634 -2.667 15.764", "C -6.158 0.004 7.615", "Si -7.697 -0.884 8.205", "C -7.701 -0.886 10.090", "Si -9.241 -1.775 10.725", "C -9.245 -1.776 12.617", "Si -7.707 -0.888 13.245", "C -7.711 -0.890 15.130", "Si -6.173 -0.002 15.765", "C -7.697 2.670 7.615", "Si -9.236 1.781 8.205", "C -9.240 1.779 10.090", "Si -1.547 6.221 10.725", "C -1.551 6.219 12.617", "Si -9.246 1.777 13.245", "C -9.250 1.775 15.130", "Si -7.712 2.663 15.764", "C -3.081 0.005 7.615", "Si -4.619 -0.884 8.205", "C -4.624 -0.886 10.090", "Si -6.163 -1.775 10.725", "C -6.167 -1.776 12.617", "Si -4.629 -0.888 13.245", "C -4.633 -0.890 15.130", "Si -3.095 -0.002 15.765", "C -4.619 2.670 7.615", "Si -6.158 1.781 8.205", "C -6.163 1.779 10.090", "Si -7.702 0.891 10.725", "C -7.706 0.889 12.617", "Si -6.168 1.777 13.245", "C -6.172 1.775 15.130", "Si -4.634 2.663 15.764", "C -0.003 0.004 7.614", "Si -1.542 -0.884 8.205", "C -1.546 -0.886 10.090", "Si -3.086 -1.775 10.725", "C -3.090 -1.776 12.617", "Si -1.552 -0.888 13.245", "C -1.556 -0.890 15.130", "Si -0.018 -0.002 15.765", "C -1.542 2.670 7.615", "Si -3.081 1.781 8.205", "C -3.085 1.779 10.090", "Si -4.625 0.891 10.725", "C -4.629 0.889 12.617", "Si -3.091 1.777 13.245", "C -3.095 1.775 15.130", "Si -1.557 2.663 15.764", "C -3.081 5.335 7.615", "Si -4.619 4.447 8.205", "C -4.624 4.445 10.090", "Si -6.163 3.556 10.725", "C -6.167 3.554 12.617", "Si -4.629 4.442 13.245", "C -4.633 4.441 15.130", "Si -3.095 5.329 15.764", "H -7.697 -2.661 6.515", "H -9.236 0.004 6.515", "H -4.619 -2.661 6.515", "H -6.158 0.004 6.515", "H -7.697 2.670 6.515", "H -3.080 0.004 6.515", "H -4.619 2.670 6.515", "H -0.003 0.004 6.515", "H -1.542 2.670 6.515", "H -3.080 5.335 6.515", "C -7.716 -2.669 17.656", "Si -9.256 -3.558 18.284", "C -9.260 -3.559 20.169", "Si -1.567 0.883 20.803", "C -9.255 -0.004 17.656", "Si -1.561 4.438 18.283", "C -1.566 4.437 20.168", "Si -3.106 3.548 20.803", "C -4.638 -2.669 17.656", "Si -6.178 -3.558 18.284", "C -6.182 -3.560 20.169", "Si -7.722 -4.448 20.803", "C -6.177 -0.003 17.656", "Si -7.717 -0.892 18.284", "C -7.721 -0.894 20.168", "Si -9.261 -1.782 20.803", "C -7.716 2.662 17.656", "Si -9.255 1.773 18.283", "C -9.259 1.771 20.168", "Si -1.566 6.214 20.802", "C -3.100 -0.004 17.656", "Si -4.639 -0.892 18.284", "C -4.644 -0.894 20.169", "Si -6.184 -1.783 20.804", "C -4.638 2.662 17.656", "Si -6.178 1.773 18.284", "C -6.182 1.772 20.169", "Si -7.721 0.883 20.804", "C -0.022 -0.004 17.656", "Si -1.562 -0.892 18.284", "C -1.566 -0.894 20.169", "Si -3.106 -1.784 20.804", "C -1.561 2.662 17.656", "Si -3.100 1.773 18.283", "C -3.105 1.772 20.168", "Si -4.644 0.883 20.804", "C -3.100 5.327 17.656", "Si -4.639 4.438 18.283", "C -4.643 4.437 20.168", "Si -6.182 3.548 20.804", "C -1.573 0.881 22.694", "Si -9.268 -3.560 23.319", "C -9.275 -3.560 25.202", "Si -7.734 -2.680 25.837", "C -7.742 -2.686 27.724", "Si -9.285 -3.569 28.346", "C -9.416 -3.636 30.250", "B -1.582 0.879 30.405", "C -3.110 3.548 22.694", "Si -1.573 4.437 23.320", "C -1.579 4.437 25.204", "Si -9.277 -0.010 25.844", "C -9.285 -0.011 27.735", "Si -1.579 4.446 28.402", "C -1.595 4.476 30.353", "Si -3.125 3.496 30.898", "C -7.727 -4.450 22.694", "Si -7.728 4.432 23.323", "C -7.732 4.428 25.207", "Si -4.658 -2.677 25.841", "C -4.667 -2.683 27.726", "Si -6.208 -3.575 28.364", "C -6.240 -3.577 30.238", "Si -7.815 -4.460 30.910", "C -9.266 -1.782 22.694", "Si -7.727 -0.896 23.325", "C -7.732 -0.897 25.212", "Si -6.192 -0.003 25.844", "C -6.196 -0.002 27.736", "Si -7.737 -0.905 28.338", "C -7.745 -0.926 30.187", "Si -9.261 -1.816 30.884", "C -1.569 6.213 22.693", "Si -9.263 1.769 23.322", "C -9.266 1.767 25.207", "Si -7.726 2.650 25.850", "C -7.726 2.643 27.748", "Si -9.281 1.767 28.354", "C -9.278 1.769 30.227", "Si -1.618 6.317 30.931", "C -6.189 -1.786 22.695", "Si -4.651 -0.897 23.321", "C -4.657 -0.899 25.204", "Si -3.116 -0.009 25.828", "C -3.120 -0.010 27.704", "Si -4.656 -0.902 28.341", "C -4.665 -0.914 30.198", "Si -6.202 -1.795 30.899", "C -7.724 0.881 22.695", "Si -6.186 1.770 23.323", "C -6.189 1.770 25.208", "Si -4.655 2.652 25.855", "C -4.656 2.649 27.762", "Si -6.190 1.761 28.405", "C -6.164 1.762 30.352", "Si -7.763 0.833 30.894", "C -3.111 -1.786 22.695", "Si -3.110 7.097 23.320", "C -3.114 7.095 25.203", "Si -0.037 -0.009 25.830", "C -0.042 -0.010 27.711", "Si -1.585 -0.885 28.343", "C -1.592 -0.742 30.234", "Si -3.122 -1.730 30.897", "C -4.648 0.881 22.695", "Si -3.111 1.772 23.323", "C -3.114 1.773 25.209", "Si -1.577 2.667 25.842", "C -1.580 2.675 27.739", "Si -3.102 1.756 28.349", "C -2.980 1.691 30.251", "Si -4.565 0.838 30.902", "C -6.186 3.547 22.696", "Si -4.648 4.434 23.327", "C -4.652 4.431 25.217", "Si -3.113 5.321 25.851", "C -3.118 5.321 27.758", "Si -4.670 4.435 28.371", "C -4.655 4.444 30.247", "Si -6.222 3.587 30.941", "Mo -1.476 4.456 33.000", "Mo -1.599 2.883 35.479", "Mo -1.739 1.332 37.756", "Mo -3.780 3.126 33.343", "Mo -3.934 1.541 35.496", "Mo -4.033 -0.009 37.757", "Mo -1.737 1.357 33.325", "Mo -1.848 -0.218 35.496", "Mo -3.520 6.214 37.762", "Mo -10.407 2.254 33.323", "Mo -1.350 5.982 35.487", "Mo -1.481 4.444 37.755", "Mo -6.088 1.764 33.040", "Mo -6.216 0.246 35.545", "Mo -6.355 -1.334 37.763", "Mo -4.062 0.001 33.333", "Mo -4.151 -1.571 35.545", "Mo -5.825 4.876 37.750", "Mo -3.510 6.291 33.279", "Mo -3.625 4.681 35.459", "Mo -3.780 3.102 37.751", "Mo -8.388 0.445 33.340", "Mo -8.556 -1.129 35.503", "Mo -8.660 -2.668 37.751", "Mo -6.345 -1.332 33.392", "Mo -6.471 -2.903 35.523", "Mo -8.140 3.549 37.760", "Mo -5.963 3.322 35.484", "Mo -6.095 1.773 37.751", "Mo -8.665 -2.655 33.299", "Mo -8.774 -4.232 35.533", "Mo -10.444 2.217 37.749", "Mo -8.130 3.614 33.288", "Mo -8.238 2.007 35.467", "Mo -8.409 0.438 37.760", "Mo -5.810 4.936 33.288", "Mo -1.862 -0.233 40.014", "Mo -3.536 6.212 42.271", "Mo -3.669 4.653 44.526", "Mo -3.797 3.098 46.781", "Mo -4.173 -1.559 40.020", "Mo -5.843 4.877 42.272", "Mo -5.977 3.320 44.526", "Mo -6.105 1.765 46.781", "Mo -3.660 4.656 40.010", "Mo -3.792 3.100 42.271", "Mo -3.925 1.543 44.526", "Mo -4.054 -0.012 46.781", "Mo -1.607 2.880 40.013", "Mo -1.742 1.325 42.272", "Mo -1.874 -0.234 44.526", "Mo -3.541 6.207 46.781", "Mo -6.482 -2.898 40.012", "Mo -8.152 3.548 42.270", "Mo -8.285 1.987 44.526", "Mo -8.414 0.433 46.781", "Mo -5.966 3.324 40.017", "Mo -6.102 1.771 42.270", "Mo -6.234 0.210 44.526", "Mo -6.362 -1.344 46.781", "Mo -3.918 1.551 40.012", "Mo -4.049 -0.011 42.270", "Mo -4.182 -1.566 44.526", "Mo -5.849 4.875 46.781", "Mo -8.792 -4.224 40.019", "Mo -10.459 2.212 42.272", "Mo -1.361 5.985 44.526", "Mo -1.489 4.431 46.781", "Mo -8.277 1.992 40.008", "Mo -8.408 0.436 42.271", "Mo -8.542 -1.122 44.526", "Mo -8.670 -2.677 46.781", "Mo -6.223 0.215 40.014", "Mo -6.358 -1.340 42.274", "Mo -6.490 -2.899 44.526", "Mo -8.157 3.542 46.781", "Mo -1.351 5.989 40.018", "Mo -1.486 4.435 42.269", "Mo -1.617 2.876 44.526", "Mo -1.745 1.321 46.781", "Mo -8.535 -1.115 40.014", "Mo -8.666 -2.676 42.269", "Mo -8.798 -4.232 44.526", "Mo -10.465 2.209 46.781"]}, "notes_on_the_results": {"warnings": ["The clean cell has a built-in field, so its band edges are followed to the boundary, and in r²SCAN its barriers change by 0.02 eV for each Å by which that is placed differently.", "In r²SCAN a site about halfway to the interior of 4H-SiC differs from the like site there by −0.34 eV, so that reference depends on its depth or its neighbours.", "In r²SCAN the segregation energy from 4H-SiC changes by +0.31 eV at the lower density, so the main value isn't a lone dopant's."]}, "run_times": ["r²SCAN relaxation in our DFT code, 25 runs (294 atoms): 379 to 1,607 s each on 16 vCPUs (AMD EPYC).", "search of the dopant's sites with the learned potential PET-MAD (294 atoms): 624 s on 16 vCPUs (Intel Xeon).", "r²SCAN single point in our DFT code, 15 runs (294 to 588 atoms): 412 to 1,213 s each on 32 vCPUs (AMD EPYC).", "HSE06 single point in our DFT code, 6 runs (294 atoms): 364 to 826 s each on 60 vCPUs (AMD EPYC, Intel Xeon).", "r²SCAN single point in our DFT code, 10 runs (294 atoms): 254 to 657 s each on 16 vCPUs (AMD EPYC).", "HSE06 single point in our DFT code, 4 runs (294 atoms): 381 to 471 s each on 32 vCPUs (AMD EPYC).", "run in our DFT code that needed a larger machine (294 atoms): 393 s on 60 vCPUs (AMD EPYC).", "run in our DFT code that needed a larger machine, 3 runs (294 to 588 atoms): 214 to 1,354 s each on 32 vCPUs (AMD EPYC).", "r²SCAN relaxation in our DFT code, 5 runs (588 atoms): 310 to 1,580 s each on 60 vCPUs (AMD EPYC, Intel Xeon).", "r²SCAN single point in our DFT code, 2 runs (588 atoms): 215 to 975 s each on 60 vCPUs (Intel Xeon).", "r²SCAN band edges of a bulk crystal in our DFT code, 2 runs (8 atoms): 7 s each on 16 vCPUs (AMD EPYC).", "HSE06 band edges of a bulk crystal in our DFT code (8 atoms): 13 s on 16 vCPUs (AMD EPYC)."]}